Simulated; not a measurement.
{"formula": "Cr5Mn4", "space_group": "I4/mmm", "property": "magnetocrystalline anisotropy and orbital moments", "method": {"name": "r²SCAN with spin–orbit coupling, in the projected form, by second variation, summed by tetrahedra, without the spins' canting", "program": "dft", "known_error": "On 20 ferromagnetic metals in our tests, given their measured structures and orders, it had the measured easy direction for 16 and the anisotropy constant within a factor of two for 10, but another order can reverse its sign. r²SCAN has no unique form for spins that can tilt. On 60 random magnets with small cells, in the DFT code but with smearing, older PAW data and coarser k-meshes, the spin–orbit part in its multicollinear form, which we trust less, differed from the projected form's by a median of 21%, and had the other sign for 6."}, "notes": ["The anisotropy is for 0 K, and includes the dipolar energy. We haven't tested the orbital moments against measurements.", "The remaining notes are on the crystal's structure and ground state.", "r²SCAN puts the magnetic metals Cr, Fe and Co too low in energy beside many of their compounds, so one that has been made can seem unstable, most of all where that element is among its competing phases.", "r²SCAN can give a metal moments that are too large, or that the real one lacks, and can choose the wrong order.", "r²SCAN's large moments on Cr or Mn made several metals' volumes over 5% too large in our tests."], "values": {"anisotropy_constant_MJ_per_m3": -0.16, "anisotropy_energy_meV_per_magnetic_atom": -0.014, "easy_plane_at_right_angles_to": "c", "direction_is_clear_of_the_k_point_error": true, "orbital_moments_μB": {"spins along c": {"Cr1": -0.013, "Cr2": -0.014, "Mn": 0.008}, "spins along a": {"Cr1": -0.013, "Cr2": -0.014, "Mn": 0.007}}}, "structure": {"cell": {"a": 9.209, "c": 2.983}, "sites": [["Cr", "2a", 0, 0, 0], ["Cr", "8h", 0.3339, 0.3339, 0], ["Mn", "8i", 0.3292, 0, 0]], "relaxed_in": "r²SCAN", "starting_structure": "a calculated one from the Alexandria database"}, "ground_state": {"method": "r²SCAN", "program": "dft", "energy_above_hull_meV_per_atom": 41, "magnetic_order": "antiferromagnetic"}, "notes_on_the_results": {"notes": ["In the calculated order, spins are opposed in all of the Cr2–Mn pairs at 2.61 Å and in all of the Cr1–Cr2 pairs at 2.63 Å. An element's sites are numbered as they come in the structure. The real crystal's pattern can be another.", "Spin–orbit coupling is added to the collinear state by second variation. In r²SCAN the spin moments within atomic spheres are Cr1 ±2.96, Cr2 ±2.91, Mn ±3.67 μB. The magnetic atoms are taken to be those of Cr1, Cr2 and Mn.", "The spins lie in the plane at right angles to c. Along c they cost 0.0143 meV per magnetic atom more, so K = −0.163 MJ/m³, to within about 0.019 from the k-points and how they are summed.", "In meV per magnetic atom, the energy along a less that along c is made of −0.0262 from spin–orbit coupling in second variation with smearing, −0.0007 from removing the smearing and +0.0126 from the dipolar fields between the atoms (without a sample's shape). Half the change in each element's spin–orbit energy is Cr −0.0103, Mn −0.0163. That splits what two elements cause together equally between them, and would add up to the first part if second order were exact.", "Orbital moments are means over a site's atoms, projected on orthogonalised (Löwdin) atomic orbitals, in second variation, and positive where parallel to the atom's spin.", "The dipolar part is summed over the spin density of the run without spin–orbit coupling. It leaves out each atom's field on itself, taking an atom to be all the points that lie nearest to it. With touching spheres as the atoms, it would be +0.0128 meV per magnetic atom, in place of +0.0126.", "In its projected form, r²SCAN sees the spin density only along the direction that is being tested, so a tilt of the spins away from that direction has no exchange field. Symmetry lets the spins cant when they lie along some of these directions. The projected form leaves out the energy of that canting, which can exceed the whole anisotropy, and reverse its sign.", "The finest k-mesh has 1,296 points. The directions' energies are summed on it by tetrahedra, which have no smearing but converge more slowly with the k-mesh. The density, the spin and orbital moments and the elements' shares have a Gaussian smearing of 0.1 eV. The PAW data and the cutoff, of 528 eV, are the defaults of the DFT code."]}, "run_times": {"this_property": ["r²SCAN single point (18 atoms, 162 k-points, spin-polarised): 12 s on 8 vCPUs (AMD EPYC).", "NumPy and SciPy, dipolar sum over the spin density: 4 s on 8 vCPUs (AMD EPYC).", "r²SCAN single point with force-theorem magnetic anisotropy, continued from the converged state (18 atoms, 162 k-points, 1,296-point k-mesh for the non-self-consistent bands, spin-polarised): 3.2 min on 8 vCPUs (AMD EPYC).", "Together these used 28 vCPU-minutes."]}}